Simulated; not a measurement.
{"formula": "C2H6MnO6P2", "space_group": "P-1", "property": "dielectric response", "method": {"name": "r²SCAN+rVV10 finite displacements for the vibrations and the Born charges, by forces and Berry phases, and HSE06 perturbation theory for the electronic permittivity, at 0 K, in its magnetic order", "program": "dft", "known_error": "In our tests of this method on magnetic insulators in which HSE06 gave a value, most of them with a U, the electronic permittivity was typically 5% from the measured one (12 crystals, whose mean errors reached 10%), and the static one typically 7% (15, many measured at room temperature, whose mean errors reached 21%), but no tested crystal was molecular or hydrogen-bonded."}, "notes": ["Perturbation theory here doesn't take r²SCAN with spin, so the electronic permittivity is HSE06's, on the same structure.", "Any group that turns in the real crystal, and would add to the static permittivity, is held here in one orientation.", "The indices and the reflectance, at normal incidence, hold well below the gap and above the vibrations, and the polarisability is by Clausius and Mossotti's relation. A single permittivity is a mean over directions, and the single index and the reflectance follow from the mean electronic permittivity. The principal indices are listed lowest first, and the birefringence is their spread.", "Tensors have x along a and y in the plane of a and b, and a Born tensor is that of the atom at its site's listed position, with a row for each direction of the field. An element's sites are numbered in the structure's order.", "The listed frequencies are harmonic, at Γ and transverse, with each degenerate set given once. Stability away from Γ wasn't calculated.", "The remaining notes are on the crystal's structure and ground state.", "Without a U, the gap in r²SCAN+rVV10 of a compound with moments on an open d shell can be several times too narrow.", "r²SCAN+rVV10 can choose the wrong magnetic order, or give one to a crystal that really has none."], "caution": "Some of these results are doubtful; see the notes after them.", "structure": {"cell": {"a": 5.456, "b": 7.652, "c": 8.038, "alpha": 83.28, "beta": 75.62, "gamma": 80.56}, "sites": [["Mn", "2i", 0.2024, 0.2969, 0.4927], ["H", "2i", 0.0278, 0.8511, 0.7262], ["H", "2i", 0.1822, 0.3319, 0.9415], ["H", "2i", 0.2572, 0.4998, 0.0473], ["H", "2i", 0.2164, 0.9824, 0.0215], ["H", "2i", 0.2905, 0.6396, 0.3231], ["H", "2i", 0.4647, 0.8053, -0.0035], ["C", "2i", 0.1426, 0.4737, 0.9612], ["C", "2i", 0.4061, 0.9367, 0.0457], ["P", "2i", 0.2437, 0.588, 0.7525], ["P", "2i", 0.3664, 0.9111, 0.2758], ["O", "2i", 0.0916, 0.537, 0.6347], ["O", "2i", 0.1756, 0.7924, 0.7757], ["O", "2i", 0.1836, 0.7603, 0.333], ["O", "2i", 0.2145, 0.0809, 0.3486], ["O", "2i", 0.3854, 0.1563, 0.6745], ["O", "2i", 0.4667, 0.4503, 0.3085]], "relaxed_in": "r²SCAN+rVV10", "starting_structure": "a measured one from the Crystallography Open Database"}, "values": {"static_permittivity": 5.42, "electronic_permittivity": 2.67, "ionic_permittivity": 2.75, "refractive_index": 1.63, "principal_refractive_indices": [1.601, 1.641, 1.66], "birefringence": 0.059, "reflectance_below_the_gap": 0.058, "electronic_polarisability_Å3_per_formula_unit": 13.7, "static_permittivity_tensor": [[5.71, -0.53, -0.37], [-0.53, 5.87, 0.1], [-0.37, 0.1, 4.68]], "electronic_permittivity_tensor": [[2.67, -0.09, -0.02], [-0.09, 2.66, -0.03], [-0.02, -0.03, 2.69]], "born_charges_e": [{"site": "Mn", "mean": 2.56, "tensor": [[2.61, -0.04, 0.04], [0.05, 2.57, -0.02], [0.11, 0.03, 2.51]]}, {"site": "H1", "mean": 0.81, "tensor": [[1.26, -0.47, 0.37], [-0.82, 0.72, -0.35], [0.26, -0.13, 0.44]]}, {"site": "H2", "mean": 0.06, "tensor": [[0.07, 0.02, 0], [-0.05, -0.03, 0.06], [0.01, -0.03, 0.13]]}, {"site": "H3", "mean": 0.06, "tensor": [[0, 0, -0.06], [-0.02, 0.12, -0.03], [0.03, -0.01, 0.05]]}, {"site": "H4", "mean": 0.04, "tensor": [[-0.04, 0.07, -0.05], [0.04, 0.11, 0.09], [0.04, 0.05, 0.06]]}, {"site": "H5", "mean": 0.81, "tensor": [[0.59, -0.47, -0.02], [-0.52, 1.46, 0.08], [-0.02, 0.07, 0.38]]}, {"site": "H6", "mean": 0.03, "tensor": [[0.13, -0.03, 0.05], [-0.01, -0.09, -0.11], [0.06, 0, 0.04]]}, {"site": "C1", "mean": -0.36, "tensor": [[-0.22, -0.04, 0.14], [0.04, -0.27, 0.14], [0.01, 0.17, -0.6]]}, {"site": "C2", "mean": -0.34, "tensor": [[-0.21, 0.01, 0.01], [0.07, -0.22, 0.06], [-0.21, -0.06, -0.59]]}, {"site": "P1", "mean": 3.12, "tensor": [[3.34, -0.18, -0.09], [0.02, 2.91, 0.17], [0.08, 0.07, 3.09]]}, {"site": "P2", "mean": 3.18, "tensor": [[3.0, -0.16, -0.13], [-0.36, 3.66, -0.05], [0.12, -0.1, 2.9]]}, {"site": "O1", "mean": -1.74, "tensor": [[-1.85, -0.03, -0.56], [-0.1, -1.51, -0.28], [-0.7, -0.28, -1.84]]}, {"site": "O2", "mean": -1.46, "tensor": [[-1.34, 0.45, -0.18], [0.49, -2.06, 0.11], [-0.15, 0.06, -0.98]]}, {"site": "O3", "mean": -1.61, "tensor": [[-1.55, -0.27, 0.42], [-0.32, -2.09, 0.33], [0.44, 0.33, -1.2]]}, {"site": "O4", "mean": -1.74, "tensor": [[-1.45, 0.42, -0.05], [0.67, -2.35, -0.51], [-0.06, -0.58, -1.41]]}, {"site": "O5", "mean": -1.62, "tensor": [[-1.98, 0.52, -0.53], [0.51, -1.41, 0.29], [-0.62, 0.32, -1.47]]}, {"site": "O6", "mean": -1.79, "tensor": [[-2.36, 0.21, 0.65], [0.31, -1.5, 0.03], [0.61, 0.07, -1.5]]}], "infrared_active_frequencies_cm-1": [83, 117, 126, 146, 151, 176, 182, 188, 220, 237, 261, 274, 319, 352, 373, 405, 451, 471, 477, 499, 507, 530, 718, 742, 754, 761, 803, 849, 880, 943, 1020, 1054, 1083, 1104, 1112, 1186, 1198, 1209, 1279, 1342, 1434, 1456, 2890, 2950, 3035, 3047, 3096, 3099], "permittivity_that_each_adds": [0.07, 0.1, 0.05, 0.07, 0.4, 0.11, 0.18, 0.19, 0.12, 0.02, 0.32, 0.14, 0.02, 0.02, 0.03, 0.01, 0.07, 0.07, 0.09, 0.04, 0.04, 0.03, 0.0, 0.01, 0.02, 0.01, 0.02, 0.03, 0.05, 0.04, 0.11, 0.01, 0.06, 0.01, 0.01, 0.08, 0.0, 0.0, 0.01, 0.02, 0.0, 0.0, 0.07, 0.01, 0.0, 0.0, 0.0, 0.0], "other_optical_frequencies_cm-1": [77, 93, 116, 133, 145, 151, 161, 185, 189, 209, 239, 252, 283, 293, 313, 341, 352, 445, 471, 482, 499, 536, 559, 787, 797, 810, 852, 883, 894, 898, 973, 1032, 1047, 1063, 1073, 1091, 1166, 1271, 1295, 1306, 1317, 1325, 1354, 1414, 1450, 2888, 2967, 3022, 3035, 3077, 3083], "highest_polar_longitudinal_frequency_cm-1": 3099}, "ground_state": {"method": "r²SCAN+rVV10", "program": "dft", "energy_above_hull_meV_per_atom": 34, "magnetic_order": "ferromagnetic", "kind_of_order_is_decided_in_this_method": false}, "notes_on_the_results": {"notes": ["Of the 2.75 that the ions add to the mean permittivity, 0.40 comes from the vibration at 151 cm⁻¹ (kinetic energy 58% O and 31% Mn) and 0.32 from that at 261 cm⁻¹ (62% O, 16% Mn and 11% C). The polar vibrations' mean frequency, weighted by what each adds and taken over inverse squares, is 216 cm⁻¹. That leaves out those under 117 cm⁻¹, which together add only 0.07.", "The lowest optical vibration's kinetic energy is 69% O and 20% P, and the highest one's 91% H.", "A proton lies in a short hydrogen bond, which harmonic vibrations describe poorly.", "The structure's symmetry forbids piezoelectricity.", "For comparison, the crystal was relaxed again and calculated wholly in PBEsol, with a U of 3.9 eV on Mn, without dispersion forces. Its volume there is 2.1% larger. Its gap on the k-mesh is then 4.41 eV. That gives a mean electronic permittivity of 2.86 and a static one of 5.93, with the lowest vibration at 78 cm⁻¹. That relaxation, and any run in PBEsol with phonons or Berry phases, count in this record's times, but not in its values.", "The remaining notes are on the crystal's structure and ground state.", "The magnetic order is undecided, since the lowest states are too close to rank with confidence.", "The gap depends on the order: in r²SCAN+rVV10 and on the same k-points, another state, with opposed spins and no net moment, has a gap that is 0.14 eV wider."]}, "run_times": {"this_property": ["r²SCAN+rVV10 finite-difference Γ-point phonons with their ground state (34 atoms, 40 k-points, spin-polarised): 19 min on 16 vCPUs (Intel Xeon).", "r²SCAN+rVV10 single point with Berry-phase polarisation, 103 runs (34 atoms, 45 k-points, spin-polarised): 11 to 43 s each on 16 vCPUs, summing to 44 min.", "HSE06 single point (34 atoms, 12 k-points, spin-polarised): 43 s on 16 vCPUs (Intel Xeon).", "HSE06 DFPT permittivity and Born charges with their ground state (34 atoms, 12 k-points, further k-points of its own for the field's response, spin-polarised): 5.5 min on 32 vCPUs (Intel Xeon).", "PBEsol+U single point, 2 runs (34 atoms, spin-polarised): 9 s (40 k-points) and 22 s (144 k-points) on 16 vCPUs (AMD EPYC).", "PBEsol+U relaxation (34 atoms, 40 k-points, spin-polarised, 8 steps): 23 s on 16 vCPUs (AMD EPYC).", "PBEsol+U single point with band energies, 3 runs (34 atoms, 144 k-points, spin-polarised): from 23 s (bands at 15 k-points) to 33 s (bands at 132 k-points) on 16 vCPUs (AMD EPYC), summing to 85 s.", "PBEsol+U DFPT Γ-point phonons, permittivity and Born charges with their ground state (34 atoms, 40 k-points, further k-points of its own for the field's response, spin-polarised): 3.5 min on 16 vCPUs (Intel Xeon).", "Together these used 22 vCPU-hours."]}}